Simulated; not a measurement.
{"formula": "BaO", "space_group": "Pm-3n", "property": "effective masses", "method": {"name": "r²SCAN+rVV10 without spin–orbit coupling or phonons, as the bare bands' conductivity masses, averaged over each edge's carriers at 300 K", "program": "The DFT code and BoltzTraP2 26.3.1"}, "notes": ["The distance to the next band is the least at one k-point, among the states within 0.1 eV of the edge."], "caution": "Some of these results are doubtful; see the notes after them.", "structure": {"cell": {"a": 7.282}, "sites": [["Ba", "6c", 0.25, 0, 0.5], ["O", "6d", 0.25, 0.5, 0]], "relaxed_in": "r²SCAN+rVV10", "starting_structure": "a calculated one from the Alexandria database"}, "values": {"electron_mass_mₑ": 0.55, "electron_density_of_states_mass_mₑ": 0.54, "effective_density_of_conduction_states_at_300_K_per_cm3": 1e+19, "conduction_bottom_at": "Γ", "distance_to_the_next_conduction_band_eV": 0.8, "hole_mass_mₑ": 1.3, "hole_density_of_states_mass_mₑ": 1.2, "effective_density_of_valence_states_at_300_K_per_cm3": 3.5e+19, "valence_top_at": "Γ", "distance_to_the_next_valence_band_eV": 0.89}, "measured": ["Measured on BaO (phase not stated): electron mass 0.59 m_e (600 K, Hall mobility).", "Measured on BaO (phase not stated): electron mass 0.86 m_e (500 to 700 K, polaron, Hall mobility)."], "ground_state": {"method": "r²SCAN+rVV10", "program": "dft", "energy_above_hull_meV_per_atom": 227, "magnetic_order": "none"}, "notes_on_the_results": {"notes": ["The gap of these bands, 0.94 eV, is well under HSE06's with spin–orbit coupling, 2.10, so their edges may be other states than the real ones, or have other shapes.", "The remaining notes are on the crystal's structure and ground state.", "The crystal lies 227 meV per atom above another structure of this formula, a measured one (COD 9008599) in space group Fm-3m.", "At its size, the gap in r²SCAN+rVV10 is typically 20 to 40% too narrow, by our tests, and can be under half the real one."], "on_the_method": {"known_error": "These bands' gap is far from HSE06's, which our tests don't cover, and a light band's mass can then be off by a factor of two or more."}}, "run_times": {"this_property": ["r²SCAN+rVV10 single point with band energies, 2 runs (12 atoms, 54 k-points): 10 s (bands at 14 k-points) and 17 s (bands at 27 k-points) on 4 vCPUs (Intel Xeon).", "r²SCAN+rVV10 single point with band energies, 3 runs (12 atoms, 54 k-points): from 11 s (bands at 45 k-points) to 22 s (bands at 320 k-points) on 16 vCPUs (Intel Xeon), summing to 53 s.", "BoltzTraP2, band interpolation and Boltzmann transport (12 atoms, 2 bands, 66 irreducible k-points): 2 s on 4 vCPUs (AMD EPYC).", "Together these used 16 vCPU-minutes."]}}